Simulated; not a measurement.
{"formula": "Y2SiO5", "space_group": "C2/c", "property": "the electronic and static permittivities, Born charges and optical vibrations at Γ", "method": {"name": "the dielectric response, starting from the crystal as relaxed in PBEsol", "program": "our DFT code", "run_in": "PBEsol", "as_run": ["Our DFT code calculated the response to a field and the vibrations at Γ by perturbation theory in PBEsol, for the relaxed crystal."], "by_quantity": ["birefringence: PBEsol, of the electrons alone, at long wavelengths; in size", "refractive index: PBEsol, of the electrons alone, at long wavelengths"], "in_general": "Perturbation theory gives the electronic permittivity and, except in most magnets, the Born charges. Where it can't take the ground state's functional, another stands in. Harmonic vibrations give the ions' part. Against measurements, r²SCAN's electronic permittivity was typically 5% off (HSE06's 2%), at worst 31% high or 66% low, and the top frequency 3%. Across 120 crystals, r²SCAN's static permittivity was typically 4% off below 20, and 21% above. Our DFT code gives the electrons' response and force constants. A repeat uses VASP. Our own scripts take slopes where runs give only forces or Berry phases, impose symmetry and sum rules, find the modes, and apply Gonze and Lee's formulas."}, "notes": ["Our DFT code calculated the response to a field and the vibrations at Γ by perturbation theory in PBEsol, for the relaxed crystal."], "values": {"electronic_permittivity": 3.57, "static_permittivity": 11.6, "refractive_index": 1.888, "birefringence": 0.03, "lowest_optical_vibration_at_Γ_in_cm⁻¹": 57, "highest_vibration_at_Γ_without_the_longitudinal_shift_in_cm⁻¹": 971, "highest_vibration_at_Γ_with_the_longitudinal_shift_in_cm⁻¹": 1026}, "structure": {"cell": {"a": 14.406, "b": 6.708, "c": 10.363, "beta": 122.22}, "sites": [["Y", "8f", 0.0359, 0.244, 0.4641], ["Y", "8f", 0.1408, 0.1247, 0.8348], ["Si", "8f", 0.1819, 0.4093, 0.3079], ["O", "8f", 0.0178, 0.0955, 0.8976], ["O", "8f", 0.0892, 0.4991, 0.1406], ["O", "8f", 0.1184, 0.2115, 0.3198], ["O", "8f", 0.2024, 0.1473, 0.6744], ["O", "8f", 0.2009, 0.4314, 0.9392]], "relaxed_in": "PBEsol", "starting_structure": "a measured one from the Crystallography Open Database"}, "notes_on_the_results": {"notes": ["Electronic permittivity ε∞, with the ions held: 3.53 along b, and from 3.53 to 3.64 in the plane of a and c, with a mean of 3.57. Well below the gap and above the vibrations, the mean gives a refractive index of 1.888, and the birefringence is 0.030.", "Born charges in e, as means over directions, with their range over an element's sites: Y +3.71 to +3.77, Si +3.23, O −2.38 to −2.05.", "Static permittivity, with the ions free and the cell held: 11.6 along b, and from 10.5 to 12.6 in the plane of a and c, with a mean of 11.6. Of the 8.03 that the ions add to the mean, 0.88 comes from the vibration at 212 cm⁻¹ (kinetic energy 72% O and 25% Y) and 0.80 from that at 303 cm⁻¹ (85% O and 13% Y). The lowest vibration that adds 0.1 or more is at 57 cm⁻¹ (62% Y and 34% O), and adds 0.33. The polar vibrations' mean frequency, weighted by what each adds and taken over inverse squares, is 184 cm⁻¹.", "Optical vibrations at Γ, without the longitudinal shift, run from 57 to 971 cm⁻¹, and number 93. The lowest one's kinetic energy is 62% Y and 34% O, and the highest one's 60% O and 40% Si. With the field that a long polar wave brings, the highest frequency in any direction is 1026 cm⁻¹."]}, "run_times": {"this_calculation": ["Our DFT code, PBEsol DFPT Γ-point phonons, permittivity and Born charges with their ground state (32 atoms, 30 k-points): 14 min on 16 vCPUs (Intel Xeon)."]}}